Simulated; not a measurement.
{"formula": "MgCN2", "space_group": "R-3m", "property": "point defect", "of": {"defect": "N vacancy"}, "method": {"name": "r²SCAN supercell at one k-point, searched from several starting structures in PBEsol, corrected for its size, and set against HSE06's band edges", "program": "VASP 6.6.1, with our DFT code for the band edges and the permittivity, and pydefect 0.10.1 for the correction", "known_error": "Seven anion vacancies' levels were 0.6 eV from measured ones on average; formation energies were 0.5 eV off for Schottky and Frenkel pairs, nearly all in halides, and a like calculation of neutral oxygen vacancies was 0.8 eV off."}, "notes": ["Charges from +3 to −3 were calculated, in a supercell of 60 atoms whose images lie 9.5 Å apart. There, at one mean-value k-point, away from Γ, VASP relaxed 13 defect structures with PBEsol, and then, with r²SCAN, the best at each charge that the defect held. A relaxation stops, often at its first step in the second functional, once it is predicted to gain under 4 meV more in the first or 8 meV in the second, and that gain is counted. One that runs out of steps may have up to 50 meV left. The size correction (after Kumagai and Oba) uses a static permittivity of 6.1 to 12.1 by axis.", "The remaining notes are on the crystal's structure and ground state.", "The gap in r²SCAN is typically 20 to 30% too narrow, by our tests."], "caution": "Some of these results are doubtful; see the notes after them.", "structure": {"cell": {"a": 3.264, "c": 14.125}, "sites": [["Mg", "3a", 0, 0, 0], ["C", "3b", 0, 0, 0.5], ["N", "6c", 0, 0, 0.4134]], "relaxed_in": "r²SCAN", "starting_structure": "a calculated one from the Materials Project"}, "values": {"host_band_gap_eV": 5.08, "stable_charges": [1, 0], "further_charges_may_be_stable": true, "transition_levels": [{"charges": "+1/0", "above_valence_band_eV": 3.96, "below_conduction_band_eV": 1.13}], "formation_energy_with_fermi_level_at_valence_band_top_eV": {"+1": -0.98, "0": 2.98}, "formation_energy_with_fermi_level_in_mid_gap_eV": 1.57, "growth_for_these_energies": {"favours_the_defect": "most", "chemical_potentials_from_elements_at_0_K_eV": {"N": -1.11}, "in_equilibrium_with": ["elemental C", "solid Mg₃N₂ from the Materials Project"]}, "opposite_growth": {"chemical_potentials_from_elements_at_0_K_eV": {"N": -1.03}, "in_equilibrium_with": ["N₂ gas at 1000 K and 1 bar"], "adds_to_formation_energy_eV": 0.08}, "unpaired_electrons": {"+1": 0, "0": 1}, "capture_of_a_carrier": {"charge_before": 0, "captures": "hole", "zero_phonon_line_eV": 3.96, "relaxation_energy_eV": 1.35, "mean_phonon_energy_meV": 105, "huang_rhys_factor": 12.9, "classical_barrier_to_nonradiative_capture_eV": 1.26, "emission_peak_if_radiative_eV": 2.61, "emission_width_at_300_K_eV": 0.9}}, "ground_state": {"method": "r²SCAN", "program": "our DFT code", "energy_above_hull_meV_per_atom": 0, "magnetic_order": "none"}, "notes_on_the_results": {"notes": ["Aligned by the mean electrostatic potential, HSE06's valence-band top lies 0.53 eV below r²SCAN's, and its conduction-band bottom 0.26 eV above r²SCAN's, whose gap is 4.29 eV with the supercell's settings. Unless it is said below, a deep level stays put while those edges move, so its depth changes by that edge's shift.", "At a charge of +1, its nearest C (at first 1.22 Å away) moves about 0.4 Å inwards. At a charge of 0, with one unpaired electron and 63% of the atoms' spin on one C and one N, its nearest C (at first 1.22 Å away) moves about 0.2 Å inwards. At a charge of −2, with one unpaired electron and 62% of the atoms' spin on one C and one N, its nearest C (at first 1.22 Å away) moves about 0.25 Å outwards.", "At a charge of −3 it or the atoms near it can rearrange, but the best such structure that was found misses being stable by 0.10 eV where it comes nearest: one C atom nearby moves 1.2 Å, and then has 1 N at 1.44 Å and 2 C at 1.64 Å, while 2 other C atoms move 0.6 to 0.7 Å towards the site.", "At a charge of 0 the defect can capture a hole from the valence-band top, which frees 3.96 eV. The atoms then move, by 2.7 amu^½ Å in mass-weighted distance, and give 1.35 eV to phonons, so the emission peaks at 2.61 eV. Of that relaxation, 0.50 eV is the correction for the cell's size, mostly for the ions' polarisation beyond it. The motion and its forces are only those within the cell. By the forces that set off that motion, the phonons' mean energy is 105 meV, and so the Huang–Rhys factor is 13. That makes the band 0.88 eV wide at half its height in the cold, and 0.90 eV at 300 K. The two states' parabolas cross 1.3 eV up, which is the classical barrier to capture without light. Any error in HSE06's gap passes into these energies. Stiff modes rule the phonons' mean energy, so the Huang–Rhys factor is a lower bound. The hole is taken from its band's edge, though by this method it first traps itself in this crystal, by 0.18 eV, which would lower the zero-phonon line by as much. In our tests in GaN, this method's emission peaks were 0.15 to 0.9 eV too low.", "At a charge of −2, but for the move of the conduction-band bottom to HSE06's, electrons are bound hardly more deeply than in the perfect crystal, if at all, and may lie on the host. So that charge isn't counted. Whether a charge more negative than 0 is stable isn't known, since that turns on an energy that this method can't give.", "These numbers aren't settled, and are only for information. With the Fermi level at the valence-band top, the formation energy came out at 7.53 eV at a charge of −1, 11.92 eV at −2 and 17.10 eV at −3. Counted from the valence-band top, the runs put the level (0/−2) at 4.47 eV.", "N₂ is taken as no richer than at 1000 K and 1 bar, and all else is at 0 K. With the Fermi level less than 0.98 eV above the valence-band top its energy is below zero, so it would form until it had pushed the Fermi level back.", "Only the nearest neighbours are listed, so longer bonds may be left out. HSE06 often makes so wide a gap too narrow, by a few tenths of an eV or, in the widest, by over 2 eV, so levels may lie further from one edge or both than is given, and one just inside the true gap may be missed. The edges' error also passes into the formation energies of charged states, and of those with a shallow or localised carrier.", "The remaining notes are on the crystal's structure and ground state.", "Learned potentials relaxed some other structures of this formula and put them higher, and DFT didn't calculate them, so one may still be lower."]}, "run_times": {"this_property": ["Our DFT code, r²SCAN single point (4 atoms, 196 k-points): 2 s on 4 vCPUs (AMD EPYC).", "Our DFT code, HSE06 single point with band energies (4 atoms, 108 k-points, bands at 3 k-points): 5 s on 16 vCPUs (AMD EPYC).", "Our DFT code, r²SCAN single point with band energies (4 atoms, 392 k-points, bands at 4 k-points): 2 s on 4 vCPUs (AMD EPYC).", "Our DFT code, r²SCAN DFPT Γ-point phonons, permittivity and Born charges with their ground state (4 atoms, 196 k-points, 196-point k-mesh for the density and further k-points of its own for the field's response): 5 s on 4 vCPUs (AMD EPYC).", "pydefect, finite-size charge corrections, 16 runs: 1 to 3 s each on 4 vCPUs (AMD EPYC), summing to 32 s.", "Its runs, timed or not, include those on the perfect crystal, and any on an element, but not those behind its hull of competing phases."]}}